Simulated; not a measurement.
{"formula": "In2BiSb", "space_group": "P-4m2", "property": "orbital make-up of the electronic states", "method": {"name": "r²SCAN+rVV10, with Löwdin's projections of the states", "program": "our DFT code", "known_error": "In our tests on 61 crystals, our DFT code and VASP agreed within 0.05 eV on a centre and 1 point on a share nine times in ten, but another choice of orbitals often changes a share by 10 to 60% of itself, and typically moves a centre by 0.1 eV, or by 0.3 for an early metal's d and 0.7 for a metal's p."}, "notes": ["Our DFT code projects the states on free atoms' orbitals, made orthogonal by Löwdin's method, and our own script averages over energy, so counts and shares are approximate.", "A shell's centre is the mean energy of the middle 80% of its filled states, over all its element's atoms, and its marks are the means around their 10% and 90% points. Its count includes its share of the bonds, so a formally empty shell has one too.", "Energies are from the Fermi level, and states are counted down to −17 eV. A shell may have gaps between its marks, so its centre is a mean and needn't be a level. Weight in a distant band can pull a mark far out, and the centre too.", "Densities of states are of both spins, and are converged to about 5%, except beside narrow peaks and in dips. Those at the Fermi level are averaged over about 0.1 eV, so beside a steep edge they take in its tail.", "The rest of the states lies in shells that aren't named, such as most elements' outer s, or in no orbital, as between the atoms.", "These states are calculated without spin–orbit coupling, which would split Bi 6p, In 5p and Sb 5p."], "caution": "The crystal's structure or ground state is in some doubt; see the notes after the results.", "values": {"filled_shells": {"In 5s": {"electrons_per_atom": 1.2, "centre_eV": -5.78, "lower_mark_eV": -10.4, "upper_mark_eV": -3.4}, "In 5p": {"electrons_per_atom": 1.8, "centre_eV": null, "lower_mark_eV": null, "upper_mark_eV": -1.1}, "Bi 6s": {"electrons_per_atom": 1.6, "centre_eV": -10.96, "lower_mark_eV": -11.7, "upper_mark_eV": -8.0}, "Bi 6p": {"electrons_per_atom": 3.4, "centre_eV": -2.42, "lower_mark_eV": -5.6, "upper_mark_eV": -0.8}, "Sb 5s": {"electrons_per_atom": 1.5, "centre_eV": -9.48, "lower_mark_eV": -10.3, "upper_mark_eV": -6.1}, "Sb 5p": {"electrons_per_atom": 3.5, "centre_eV": -2.71, "lower_mark_eV": -5.7, "upper_mark_eV": -1.0}}, "states_at_the_fermi_level_per_eV_per_atom": 0.005, "mean_states_per_eV_per_atom_in_ranges_from_the_fermi_level": {"−1.5 to 0 eV": 0.43, "−0.3 to 0 eV": 0.074, "0 to 0.3 eV": 0.001, "0 to 1.5 eV": 0.14}, "shares_at_the_fermi_level_percent": {"Bi 6p": 46, "Sb 5p": 37, "In 5p": 15, "the rest": 2}, "states_at_the_fermi_level_per_eV_per_atom_of_its_element": {"In 5s": 0.0, "In 5p": 0.001, "Bi 6s": 0.0, "Bi 6p": 0.008, "Sb 5s": 0.0, "Sb 5p": 0.007}}, "structure": {"cell": {"a": 4.675, "c": 6.628}, "sites": [["In", "2g", 0, 0.5, 0.2566], ["Bi", "1a", 0, 0, 0], ["Sb", "1c", 0.5, 0.5, 0.5]], "relaxed_in": "r²SCAN+rVV10", "starting_structure": "a calculated one from the Alexandria database"}, "ground_state": {"method": "r²SCAN+rVV10", "program": "our DFT code", "energy_above_hull_meV_per_atom": 4, "magnetic_order": "none"}, "notes_on_the_results": {"notes": ["Part of In 5p lies far down, among the s bands, which pull its lower mark down to −10.3 eV, and can pull its centre too, which comes out at −3.44 eV, so neither is given as a value.", "Within 1.5 eV of the Fermi level the density of states, per eV and atom and averaged over about 0.1 eV, is highest (0.80) at −1.40 eV. Unaveraged, it is under 0.002, as in a gap or a very light band, from about −0.01 to +0.24 eV.", "The remaining notes are on the crystal's structure and ground state.", "The ground state's bands, in r²SCAN+rVV10, touch or overlap only slightly, and that functional can close a real gap."]}, "run_times": {"this_property": ["Our DFT code, r²SCAN+rVV10 single point with density of states (4 atoms, 384 k-points, 1,960-point k-mesh for the density of states): 51 s on 4 vCPUs (AMD EPYC)."]}}